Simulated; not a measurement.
{"formula": "Ca2UPuP4", "space_group": "P2/m", "property": "relaxed structure and formation energy", "method": {"name": "r²SCAN", "program": "dft", "known_error": "On compounds of Pa to Cm in our tests, with or without rVV10, it missed over 50 measured formation enthalpies by 0.07 to 0.08 eV per atom and 147 volumes by 2.2% on average."}, "notes": ["A learned potential took the relaxation's first steps, and DFT finished it. No distortion of lower symmetry was looked for, except any that an order of spins or orbitals brings, so the crystal may be unstable against one.", "The values with spin–orbit coupling rest on a further run, with no atom moved and the spins started along c. All the others leave it out. With Pa to Cm we haven't tested the coupling's effect on the formation energy against measurement, and it can differ much between functionals and between programs.", "The hull is built from a list of measured and predicted phases of these elements, in the same method. Most of those were relaxed by a learned potential and then loosely by DFT, which in a few left the potential's cell as it was.", "In our tests the cohesive energies of Th to Cm missed by up to 1 eV per atom.", "The density takes Pu's mass number as 244.", "A label such as Ca1 counts that element's sites, in the structure's order.", "Through its 6 P, Ca1 shares edges with 6 Ca, 4 U and 2 Pu, and corners with 6 Pu. Through its 6 P, Ca2 shares edges with 6 Ca, 2 U and 4 Pu, and corners with 6 U. Through its 6 P, U shares edges with 6 Ca, 2 U and 4 Pu, and corners with 6 Ca. Through its 6 P, Pu shares edges with 6 Ca, 4 U and 2 Pu, and corners with 6 Ca.", "Our list of phases has no other structure of this formula, so none was compared.", "A partly filled 5f shell has several states in r²SCAN, and a calculation can end in one that is up to 0.1 eV per atom above the lowest, with another gap and another ranking of the magnetic orders. In our tests, r²SCAN's volumes for metals with moments on uranium, plutonium or americium ran from 6% too small to 15% too large.", "The moments on uranium and plutonium are the spins alone, without the orbital moment, which opposes the spin and is usually as large or larger. The real moments on uranium and plutonium, and their order, may be quite different, and in many such metals they vanish. With five 5f electrons plutonium's real moment is about 1 μB at most, and with six it is zero, so a larger spin here doesn't mean a larger real moment.", "Uranium and plutonium have no stable isotopes, so this crystal is radioactive.", "r²SCAN can give a metal moments that are too large, or that the real one lacks, and can choose the wrong order."], "caution": "Some of these results are doubtful; see the notes after them.", "structure": {"cell": {"a": 7.051, "b": 4.09, "c": 7.08, "beta": 109.33}, "sites": [["Ca", "1a", 0, 0, 0], ["Ca", "1f", 0, 0.5, 0.5], ["U", "1e", 0.5, 0.5, 0], ["Pu", "1g", 0.5, 0, 0.5], ["P", "2m", 0.2725, 0, 0.7631], ["P", "2n", 0.2696, 0.5, 0.2481]], "relaxed_in": "r²SCAN", "before_relaxation": {"source": "a calculated one from the Alexandria database", "space_group": "P2/m", "cell": {"a": 7.006, "b": 4.053, "c": 7.017, "beta": 109.48}, "sites": [["Ca", "1a", 0, 0, 0], ["Ca", "1f", 0, 0.5, 0.5], ["U", "1e", 0.5, 0.5, 0], ["Pu", "1g", 0.5, 0, 0.5], ["P", "2m", 0.2749, 0, 0.7648], ["P", "2n", 0.2752, 0.5, 0.2511]]}}, "values": {"formation_energy_eV_per_atom": -1.398, "energy_above_hull_meV_per_atom": 0, "cohesive_energy_eV_per_atom": 4.7, "band_gap_eV": 0.0, "states_at_fermi_level_per_eV_per_atom": 0.26, "unenhanced_sommerfeld_coefficient_mJ_per_K2_per_mol_of_atoms": 0.62, "density_g_per_cm3": 5.91, "volume_Å3_per_atom": 24.08, "magnetic_order": "ferromagnetic", "kind_of_order_is_decided_in_this_method": false, "net_moment_μB_per_formula_unit": 6.0, "formation_energy_with_spin_orbit_eV_per_atom": -1.408, "band_gap_with_spin_orbit_eV": 0.0, "states_at_fermi_level_with_spin_orbit_per_eV_per_atom": 0.52, "dimensions_of_bonding": 3, "is_polar": false, "nearest_neighbours_Å": {"U–P": 2.76, "Pu–P": 2.83, "Ca–P": 2.94}, "neighbours": {"Ca1": "6 P at 2.94 Å [CaP₆ octahedron, angles 86 to 94°]", "Ca2": "6 P (4 at 3.00 and 2 at 3.01 Å) [CaP₆ octahedron, angles 86 to 94°]", "U": "6 P (2 at 2.76 and 4 at 2.79 Å) [UP₆ octahedron, angles 86 to 94°]", "Pu": "6 P (2 at 2.83 and 4 at 2.84 Å) [PuP₆ octahedron, angles 85 to 95°]", "P1": "2 U at 2.79 Å, 1 Pu at 2.83 Å and 3 Ca (1 at 2.94 and 2 at 3.00 Å)", "P2": "1 U at 2.76 Å, 2 Pu at 2.84 Å and 3 Ca (2 at 2.94 and 1 at 3.01 Å)"}, "lowest_mixture_of_other_formulas": [{"formula": "Ca2UP3", "space_group": "C2/m", "share_of_atoms": 0.75, "formation_energy_eV_per_atom": -1.368, "structure_is_from": "Alexandria"}, {"formula": "PuP", "space_group": "Fm-3m", "share_of_atoms": 0.25, "formation_energy_eV_per_atom": -1.485, "structure_is_from": "the Materials Project"}], "energy_above_that_mixture_meV_per_atom": -1}, "notes_on_the_results": {"notes": ["The states at the Fermi level are averaged over about 0.1 eV. Its bands overlap so little that this average may be what gives it most of them, so they and the Sommerfeld coefficient are only rough.", "The formation energy is relative to fcc Ca, α-U, distorted δ-Pu (not its usual form, antiferromagnetic in r²SCAN, unlike the real metal) and black P (measured enthalpies usually start from red P or else from white P, which lies higher).", "The magnetic order is undecided, since the lowest states are too close to rank with confidence.", "It has no gap, as the valence and conduction bands overlap, by at least 0.04 eV. DFT can miss strong correlation in the 5f bands of uranium and plutonium, so the real states at the Fermi level may be quite different.", "With spin–orbit coupling it has no gap, as the valence and conduction bands, of both spins together, overlap by at least 0.03 eV. Without it there is none, as they overlap by at least 0.04 eV. The two overlaps come from different k-points, so a change in them needn't all be the coupling's. Spin–orbit coupling's change in the states at the Fermi level is so large that it may come from a sharp peak in the density of states, and is then unreliable."]}, "run_times": {"relaxation_and_ground_state": ["The learned potential PET-OMat, first guess at the structure, which DFT may not use (8 atoms): 9 s on 4 vCPUs (AMD EPYC).", "r²SCAN single point (8 atoms, 54 k-points, spin-polarised): 65 s on 4 vCPUs (Intel Xeon).", "r²SCAN single point, 21 runs (spin-polarised): from 18 s (8 atoms, 240 k-points, light settings) to 12 min (32 atoms, 84 k-points, light settings) on 16 vCPUs, summing to 38 min.", "r²SCAN relaxation (8 atoms, 224 k-points, spin-polarised, 8 steps): 9.5 min on 16 vCPUs (Intel Xeon).", "r²SCAN single point with band energies, 3 runs (8 atoms, 432 k-points, spin-polarised): from 90 s (bands at 5 k-points) to 2.2 min (bands at 17 k-points) on 16 vCPUs (Intel Xeon), summing to 5.3 min.", "r²SCAN single point with density of states (8 atoms, 96 k-points, 768-point k-mesh for the density of states, spin-polarised): 77 s on 16 vCPUs (Intel Xeon).", "r²SCAN+SOC single point with density of states (8 atoms, 96 k-points, 768-point k-mesh for the density of states): 9.4 min on 16 vCPUs (Intel Xeon).", "r²SCAN+SOC single point with band energies (8 atoms, 96 k-points, bands at 17 k-points): 12 min on 16 vCPUs (Intel Xeon).", "Together these used 20 vCPU-hours."]}}